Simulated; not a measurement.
{"formula": "Sr6Ag5Ga", "space_group": "Immm", "property": "plasma frequency and Fermi velocity", "method": {"name": "r²SCAN", "program": "The DFT code and BoltzTraP2 26.3.1", "known_error": "In our tests on 28 metals, its plasma frequencies missed the measured ones by 13% in the median and were mostly too high, most of all in the magnets Fe and FeSn, at 1.7 and 2.6 times the measured."}, "notes": ["BoltzTraP2 interpolated the bands from 1734 irreducible k-points. The sums over the Fermi surface are at 300 K, without spin–orbit coupling. The plasma frequency is Drude's, unscreened. All electrons are taken to have one mean free path λ, which isn't calculated. Correlations that make electrons heavier are left out."], "structure": {"cell": {"a": 5.498, "b": 7.794, "c": 16.547}, "sites": [["Sr", "4g", 0, 0.2542, 0], ["Sr", "8l", 0, 0.2477, 0.3352], ["Ag", "2b", 0, 0.5, 0.5], ["Ag", "4i", 0, 0, 0.1668], ["Ag", "4j", 0.5, 0, 0.3332], ["Ga", "2c", 0.5, 0.5, 0]], "relaxed_in": "r²SCAN", "starting_structure": "a calculated one from the Alexandria database"}, "values": {"plasma_frequency_eV": 3.9, "rms_fermi_velocity_1e5_m_per_s": 4.96, "resistivity_times_mean_free_path_1e-16_ohm_m2": 17.3, "lowest_plasma_frequency_eV": 3.42, "highest_plasma_frequency_eV": 4.26, "resistivity_times_mean_free_path_along_best_axis_1e-16_ohm_m2": 14.7, "resistivity_times_mean_free_path_along_worst_axis_1e-16_ohm_m2": 22.3}, "ground_state": {"method": "r²SCAN", "program": "dft", "energy_above_hull_meV_per_atom": 65, "magnetic_order": "none"}, "notes_on_the_results": {"notes": ["The plasma frequency is 4.26 eV along b, 3.99 along a and 3.42 along c, with a root mean square of 3.90. On their own k-mesh, these sums have 0.70 states per eV and atom at the Fermi level.", "The resistivity times λ is 14.7 × 10⁻¹⁶ Ω m² along b, 16.5 along a and 22.3 along c, with a harmonic mean of 17.3."]}, "run_times": {"this_property": ["r²SCAN single point with band energies, 10 runs (12 atoms, 135 k-points): from 12 s (bands at 42 k-points) to 80 s (bands at 867 k-points) on 16 vCPUs, summing to 5.8 min.", "BoltzTraP2, band interpolation and Boltzmann transport, 5 runs (12 atoms, 8 bands): from 3 s (42 irreducible k-points) to 18 s (1,734 irreducible k-points) on 4 vCPUs (Intel Xeon), summing to 36 s.", "Together these used 95 vCPU-minutes."]}}